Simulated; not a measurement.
{"property": "core-level binding energies and their shifts (XPS)", "surface": "hydroxylated anatase TiO₂(001), with 4.7 terminal OH per nm²", "species": "imidazole (imidazole), adsorbed whole. 1 of its N is bonded to 1 Ti of the surface.", "structure_from": "r²SCAN+rVV10 in our DFT code relaxed it, after a search with a learned potential. It's the lowest structure found in which the adsorbate stays whole, and its reactions, which may lead lower, weren't searched for. In that functional it lies at -1.19 eV from the clean slab and the free adsorbate.", "series": ["Core levels after adsorption of aromatic rings on hydroxylated anatase TiO₂(001), with 4.7 terminal OH per nm², changing the ring", "Core levels after adsorption of imidazole on hydroxylated crystalline oxides, changing the oxide"], "slab": "The slab was cut from the bulk crystal, with 4 trilayers, of which the lowest 2 are held. Split water has opened every third row of its Ti–O–Ti bridges, at places that were sought with the learned potential PET-MAD and ranked in r²SCAN+rVV10. Its back has the same ending, which is held too. Here its cell has 16 H, 78 O, 36 Ti, 3 C and 2 N in all, on 1.28 nm², which makes 0.78 of the added species per nm². The spacing of the opened rows is this cell's, and the slab leaves out the real clean face's reconstruction. One OH in six gives no hydrogen bond.", "definition": "A binding energy is the energy that takes one electron out of that atom's core shell, with the other electrons relaxed and the nuclei held, as in the main line of an X-ray photoelectron spectrum (XPS). It counts from the clean face's vacuum level, with the substrate's own lines held where they are on the clean face, as spectra are aligned in practice. A measured spectrum counts from the sample's Fermi level, and so lies several eV lower, so it's the distances between the lines here, the substrate's included, that compare with one. A shift is this line less the other, so that a positive one is a higher binding energy. Its initial-state part is the change in the depth of the shell's Kohn–Sham level without a hole, and its final-state part is the rest, which is negative where the hole is better screened. Satellites, multiplets and vibrations are left out.", "method": "Plane-wave PAW DFT in VASP 6.6.1, in r²SCAN, HSE06 and PBEsol, all on that one structure, with a cutoff of 450 eV, real-space projectors, Gaussian smearing of 0.05 eV, a shifted 2×2 mesh, and the Coulomb kernel cut off across the vacuum. The PAW files are H, O, Ti_sv, C and N_GW. Each energy is the difference of two self-consistent total energies, with and without the hole (ΔSCF). The hole is spherical and has no spin, and the rest of the core is frozen. The runs have no spin. The electron leaves the slab. Our own classical correction turns the thin slab, with a hole in every cell, into a thick solid with one hole. It treats the hole as a charge in a layered dielectric (after Komsa and Pasquarello, Phys. Rev. Lett. 110, 095505, 2013), whose permittivity is the slab's own answer to a field in r²SCAN. With a hole the bands' fillings are held, with few or no empty bands, so VASP's warnings of too few bands and of their order are expected. The energy is minimised until a step gains under 3 meV, or for at most 16 steps (twice, if those still gain over 30), in PBEsol from the ground state's orbitals, and then in each other functional from the last one's. That aims at the state which grows out of the ground state, though where the hole pulls an empty level down, electrons can drift into it. HSE06 took one point of that mesh, plus r²SCAN's change from there to the whole mesh. Charges are Bader's, from critic2, and count the hole's own. They're only a rough guide to a shift, since a hole makes its atom's basin swell, and the border between two atoms of one element moves easily. So a species' gain of Bader electrons overstates what the hole draws from the slab, most of all where its atom is bonded to the surface. A bond here is a distance within about 0.4 Å of the sum of two covalent radii.", "scale": "The calculation gives only differences, so each functional is made to match one measured line of each element, which no shift depends on: N 1s at 405.52 eV in NH3 gas (as given by Jana and Herbert, 2023); C 1s at 290.84 eV in CH4 gas (as given by Wang and Chong, 2025); Ti 2p3/2 at 453.8 eV from the Fermi level in titanium (as given by the X-Ray Data Booklet), with HSE06 made to match r²SCAN on TiCl4 gas instead; O 1s at 539.9 eV in H2O gas (as given by Ozaki et al., 2016). ", "known_errors": "Our lab check was on OH, water and small molecules on oxides, half of them on TiO₂. r²SCAN missed 14 measured shifts between two lines of one element in one sample by 0.30 eV on average, or 11% of their mean size (HSE06 by 0.31 eV and PBEsol by 0.29 eV), and by 1.1 at most, and had the right sign in 14 of the 14 of 0.2 eV or more. It missed 4 distances between lines of unlike elements by 0.34 eV on average, or 0.16% (HSE06 by 0.26 eV and PBEsol by 0.53 eV), and by 0.5 at most. That met our own marks. A transition metal's own line in a compound is less sure: r²SCAN missed 6 measured shifts of Ti, Cr, Fe and Co between gases by 0.45 eV on average, or 18% (HSE06 by 0.30 eV). The scale of Ti is set in a metallic crystal, and carries over to other materials less well. On such scales r²SCAN's binding energies of gases were off from measurements by -0.1 to +0.1 eV for Sn, -1.2 to -0.3 eV for Ti, -1.1 to -0.3 eV for Cr, +0.3 to +0.4 eV for Fe and +0.2 to +0.9 eV for Co (at most 0.3%), and no other element was tested. A distance between such a line and another element's has that error too, and shifts between like compounds should be surer. On the molecules by which we chose the PAW files, r²SCAN's shifts differed on average from those of all-electron PySCF, whose whole core relaxes, by 0.04 eV for N (1%; 8 molecules; 0.02 eV in the final-state part alone), 0.05 eV for C (1%; 10 molecules; 0.03 eV in the final-state part alone), 0.09 eV for Ti (3%; 3 molecules; 0.10 eV in the final-state part alone) and 0.03 eV for O (2%; 8 molecules; 0.05 eV in the final-state part alone). In tests on a few insulators and semiconductors, a line moved by 0.03 eV on average and 0.16 at most with the holes twice as far apart, at the same coverage (21 holes, in PBEsol); by 0.03 eV on average and 0.10 at most with a thicker slab (9 holes, in PBEsol); by 0.01 eV on average and 0.08 at most with a finer k-mesh (15 holes, in PBEsol); by 0.03 eV on average and 0.13 at most with a cutoff of 600 eV and exact projectors (9 holes, in r²SCAN). Between our thin slabs of one compound, the distance of the substrate's own lines from each other varies by up to about 0.4 eV (0.7 in SrTiO₃). No shift of a surface species from a free molecule was checked against measurements, and such a one also has the error of the face's vacuum level. The lines are for this coverage, and include the field of the species in the other cells. In three PBEsol tests outside metals, a quarter of the coverage moved a line by 0.14 to 0.37 eV, or 14 to 27% of the species' change to the vacuum level. A line also depends on its structure: bonds 0.02 Å shorter moved one molecule's Hf 4f by 0.22 eV.", "substrate": {"about": "Its own lines are of a hole on one atom near the clean slab's middle, which is only 5 Å under its outermost atoms, moved by their initial-state shifts to the mean of that element's atoms there.", "binding_energy_eV": {"Ti 2p3/2": {"r²SCAN": 463.5, "HSE06": 463.84, "PBEsol": 463.03}, "O 1s": {"r²SCAN": 535.65, "HSE06": 535.76, "PBEsol": 535.69}}, "standard_deviation_of_those_atoms'_levels_in_r²SCAN_eV": {"Ti": 0.06, "O": 0.12}, "electronic_permittivity_in_the_slab's_middle_in_r²SCAN": 5.6, "change_of_the_vacuum_level_from_the_clean_face's_in_r²SCAN_eV": -1.14}, "lines": [{"line": "N 1s", "atom": "N1", "which_is": "N in imidazole, bonded to 2 C, and to Ti of the surface", "atoms_like_it_with_itself": 1, "bond_lengths_ang": {"C": [1.33, 1.38], "surface Ti": [2.23]}, "height_over_the_clean_face's_outermost_heavy_atom_ang": 0.5, "binding_energy_eV": {"r²SCAN": 405.0, "HSE06": 405.11, "PBEsol": 405.05}, "shifts": [{"from": "free imidazole's N bonded to 2 C", "eV": {"r²SCAN": 0.67, "HSE06": 0.73, "PBEsol": 0.6}, "initial-state_part_in_r²SCAN_eV": 2.32, "final-state_part_in_r²SCAN_eV": -1.65}], "in_r²SCAN": {"bader_charge_without_and_with_the_hole_e": [-1.33, -1.19], "species'_gain_of_bader_electrons_with_the_hole": 0.17, "correction_for_the_hole's_images_already_included_eV": 2.77}}, {"line": "C 1s", "atom": "C2", "which_is": "C in imidazole, bonded to H and 2 N", "atoms_like_it_with_itself": 1, "bond_lengths_ang": {"H": [1.08], "N": [1.33, 1.34]}, "height_over_the_clean_face's_outermost_heavy_atom_ang": 1.2, "binding_energy_eV": {"r²SCAN": 292.21, "HSE06": 292.36, "PBEsol": 292.14}, "shifts": [{"from": "free imidazole's C bonded to H and 2 N", "eV": {"r²SCAN": 0.29, "HSE06": 0.36, "PBEsol": 0.19}, "initial-state_part_in_r²SCAN_eV": 1.71, "final-state_part_in_r²SCAN_eV": -1.42}], "in_r²SCAN": {"bader_charge_without_and_with_the_hole_e": [1.07, -0.19], "species'_gain_of_bader_electrons_with_the_hole": 0.14, "correction_for_the_hole's_images_already_included_eV": 2.83}}, {"line": "N 1s", "atom": "N3", "which_is": "N in imidazole, bonded to H and 2 C", "atoms_like_it_with_itself": 1, "bond_lengths_ang": {"H": [1.01], "C": [1.34, 1.38]}, "height_over_the_clean_face's_outermost_heavy_atom_ang": 2.3, "binding_energy_eV": {"r²SCAN": 407.11, "HSE06": 407.2, "PBEsol": 407.08}, "shifts": [{"from": "free imidazole's N bonded to H and 2 C", "eV": {"r²SCAN": 0.37, "HSE06": 0.44, "PBEsol": 0.28}, "initial-state_part_in_r²SCAN_eV": 1.6, "final-state_part_in_r²SCAN_eV": -1.23}], "in_r²SCAN": {"bader_charge_without_and_with_the_hole_e": [-1.34, -1.23], "species'_gain_of_bader_electrons_with_the_hole": 0.13, "correction_for_the_hole's_images_already_included_eV": 2.9}}, {"line": "C 1s", "atom": "C4", "which_is": "C in imidazole, bonded to H, C and N", "atoms_like_it_with_itself": 1, "bond_lengths_ang": {"H": [1.08], "C": [1.36], "N": [1.38]}, "height_over_the_clean_face's_outermost_heavy_atom_ang": 1.2, "binding_energy_eV": {"r²SCAN": 291.14, "HSE06": 291.24, "PBEsol": 291.13}, "shifts": [{"from": "free imidazole's C bonded to H, C and N (the one at 290.84 eV in r²SCAN, 1.37 and 1.37 Å from its heavy neighbours)", "eV": {"r²SCAN": 0.3, "HSE06": 0.35, "PBEsol": 0.21}, "initial-state_part_in_r²SCAN_eV": 1.62, "final-state_part_in_r²SCAN_eV": -1.32}], "in_r²SCAN": {"bader_charge_without_and_with_the_hole_e": [0.44, -0.78], "species'_gain_of_bader_electrons_with_the_hole": 0.13, "correction_for_the_hole's_images_already_included_eV": 2.85}}, {"line": "C 1s", "atom": "C5", "which_is": "C in imidazole, bonded to H, C and N", "atoms_like_it_with_itself": 1, "bond_lengths_ang": {"H": [1.08], "C": [1.36], "N": [1.38]}, "height_over_the_clean_face's_outermost_heavy_atom_ang": 2.3, "binding_energy_eV": {"r²SCAN": 291.54, "HSE06": 291.63, "PBEsol": 291.54}, "shifts": [{"from": "free imidazole's C bonded to H, C and N (the one at 291.27 eV in r²SCAN, 1.37 and 1.37 Å from its heavy neighbours)", "eV": {"r²SCAN": 0.27, "HSE06": 0.31, "PBEsol": 0.18}, "initial-state_part_in_r²SCAN_eV": 1.5, "final-state_part_in_r²SCAN_eV": -1.23}], "in_r²SCAN": {"bader_charge_without_and_with_the_hole_e": [0.41, -0.75], "species'_gain_of_bader_electrons_with_the_hole": 0.12, "correction_for_the_hole's_images_already_included_eV": 2.89}}, {"line": "Ti 2p3/2", "atom": "Ti6", "which_is": "surface Ti bonded to 5 O, and to N of the species", "atoms_like_it_with_itself": 1, "bond_lengths_ang": {"O": [1.83, 1.87, 1.9, 1.98, 2.02], "species N": [2.23]}, "height_over_the_clean_face's_outermost_heavy_atom_ang": -1.5, "binding_energy_eV": {"r²SCAN": 463.48, "HSE06": 463.77, "PBEsol": 463.05}, "shifts": [{"from": "the substrate's own line", "eV": {"r²SCAN": -0.02, "HSE06": -0.07, "PBEsol": 0.01}, "initial-state_part_in_r²SCAN_eV": -0.15, "final-state_part_in_r²SCAN_eV": 0.13}], "in_r²SCAN": {"bader_charge_without_and_with_the_hole_e": [2.33, 2.12], "correction_for_the_hole's_images_already_included_eV": 2.37}}], "agreement_of_the_functionals": {"shifts_whose_sign_they_agree_on": 5, "shifts_whose_sign_they_disagree_on": 0, "other_shifts_within_0.1_eV_of_zero_in_one_or_more": 1, "their_mean_span": "0.13 eV, or 42% of the shifts' mean size"}, "clean_face's_top_atoms'_binding_energies_in_r²SCAN_eV": ["Ti bonded to 5 O, 1.7 Å deep: 463.21"], "structure": {"about": "In Å, with z along the outward normal. The atoms with lines are numbered, and the rest of the species and the slab's nearest atoms follow.", "cell_ang": [[11.325, 0.0, 0.0], [0.0, 11.325, 0.0], [0.0, 0.0, 25.0]], "atoms": ["N1 0.00 0.00 0.00", "C2 0.32 -1.10 0.67", "N3 1.05 -0.79 1.75", "C4 0.56 1.06 0.69", "C5 1.22 0.58 1.78", "Ti6 -0.80 0.02 -2.09", "H 0.45 2.07 0.35", "H 1.78 1.07 2.55", "H 1.43 -1.45 2.40", "H 0.04 -2.11 0.40", "O -1.04 -1.74 -1.63", "O -0.96 1.83 -1.66", "O 1.04 0.01 -2.58", "O -2.71 0.06 -2.58", "O -0.83 0.02 -4.11", "O -0.49 -4.34 -0.62", "O -0.98 4.46 -0.53", "H 1.55 -4.44 -0.53", "Ti -0.87 -3.42 -2.13", "Ti 1.00 0.04 -4.54", "O 2.87 1.70 -1.47", "Ti -2.68 0.03 -4.53", "Ti -0.87 3.49 -2.13", "H -1.80 4.36 -0.03", "O 1.01 3.75 -2.49", "H -0.66 -5.32 -0.50", "O 1.03 -3.38 -2.61", "O 2.95 -1.61 -1.47", "O 2.52 -4.40 -0.69"]}, "run_times": ["the ground state of a slab in VASP, in PBEsol and then r²SCAN, with its answer to a field (135 atoms): 1,751 s on 16 vCPUs (Intel Xeon).", "the ground state of a slab in VASP, in PBEsol and then r²SCAN and then HSE06 (135 atoms): 3,271 s on 16 vCPUs (Intel Xeon).", "a core hole of a slab in VASP, in PBEsol and then r²SCAN, 6 runs (135 atoms): 605 to 1,088 s each on 16 vCPUs (AMD EPYC, Intel Xeon).", "a core hole of a slab in VASP, in PBEsol and then r²SCAN and then HSE06, 6 runs (135 atoms): 1,899 to 3,681 s each on 16 vCPUs (AMD EPYC, Intel Xeon)."]}